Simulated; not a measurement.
{"material": "Cu₂Sb on β-Ga₂O₃(001)", "family": "contacts to zinc oxide and gallium oxide", "design": {"semiconductor": "beta-Ga2O3", "face": "(001)", "contact": "Cu2Sb"}, "name": "Cu₂Sb on β-Ga₂O₃(001)", "semiconductor": "beta-Ga2O3", "semiconductor_face": "(001)", "contact": "Cu2Sb", "contact_structure": "relaxed from COD 9008317", "contact_space_group": "P4/nmm", "spin": "none, so any magnetic order is left out", "terminating_element": null, "segregated_element": null, "method": "Periodic cells of alternating semiconductor and contact, each with two interfaces and its own orientation of the contact, which takes the strain. The learned potential PET-MAD chose each cell's endings and arrangement. The DFT code then relaxed all but the semiconductor's middle in r²SCAN (PAW, 480 eV). A barrier joins r²SCAN's Fermi level to the bulk's HSE06 band edges through the electrostatic potential in that middle. It and the interface energy are means of the cell's two interfaces. The interface energy is against the bulk semiconductor and the strained contact, whose strain energy is the learned potential's, at the chemical potentials given, which are in the middle of any range that is left free, and against the pure element for any added atoms. That with no reservoir has each cell at the potentials that favour it least, of those that the two crystals allow. A relaxation has settled once its forces are under 0.12 eV/Å and the next step promises under 0.03 eV, or once they are under 0.35 eV/Å and two steps have gained under 0.03 eV.", "check_against_measurements": {"summary": "This method failed its comparison with measurements on such contacts. Against published electron barriers of 28 contacts on ZnO and β-Ga₂O₃, it was 0.57 eV off (root mean square), and 0.28 eV too low on average. The difference between two contacts was 0.75 eV off, which is worse than the 0.25 eV of predicting none, as it makes barriers vary with the metal far more than measured ones do. Compounds and interface energies are unchecked. That comparison came before the search was made to favour stoichiometric faces, and a rerun of most of its cases was still worse than predicting none. The calculated gaps of ZnO and β-Ga₂O₃ are only 2.50 and 4.19 eV, against a measured 3.35 (as quoted in Allen's thesis, University of Canterbury, 2008) and 4.88 (as quoted by Mock et al., Physical Review B 96, 245205, 2017), so hole barriers are probably too low. So these values are this method's, and aren't known to be a real contact's.", "properties": {}}, "notes": ["every interface is clean and at 0 K; the search lets the outer 3 to 4 Å of each crystal mix, which for a reactive metal can take up most or all of the contact, as that may be only 11 Å thick", "the search is short and can miss the lowest arrangement, and the barriers have no image lowering or band bending", "the k-mesh is shifted to leave out the zone's centre, so states at a band's very edge aren't sampled; a negative barrier means that the Fermi level lies in the band, and its size is rough", "in choosing the cells, any more or less O than a stoichiometric face has was priced at whichever end of the semiconductor's range of chemical potentials favours it least"], "caution": "Some of these results are doubtful; see the notes after them.", "electron_barrier_eV": 1.06, "hole_barrier_eV": 3.12, "hse06_band_gap_eV": 4.19, "interface_energy_J_per_m2": 1.44, "interface_energy_with_no_reservoir_J_per_m2": 1.44, "values_are": "means over the cells", "cells_without_a_result": 0, "barrier_standard_error_eV": 0.19, "barrier_standard_error_is": "from the 0.27 eV by which such a contact's cells usually scatter", "chemical_potentials_against_the_elements_eV": {"Ga": -2.62, "O": -1.73, "Cu": 0.03, "Sb": 0.03}, "cells": [{"contact_face": "(100)", "contact_strains_percent": [5.5, -2.8], "area_angstrom2": 74.5, "formula": "Cu42Ga64O96Sb24", "electron_barrier_eV": 1.24, "hole_barrier_eV": 2.95, "interface_energy_J_per_m2": 1.35, "rough_electron_barriers_at_the_semiconductors_upper_and_lower_faces_from_the_field_in_its_middle_eV": [0.89, 1.59], "k_mesh": [4, 4, 1], "largest_force_eV_per_angstrom": 0.098, "relaxation_settled": true, "thickest_mixed_layer_angstrom": 0.0, "contact_atoms": 66, "contact_atoms_over_3.6_angstrom_from_the_semiconductors": 53, "structure_from_the_learned_potential": {"lattice_angstrom": [[4.557, 6.128, 0.0], [-7.596, 6.128, 0.0], [3.537, -2.535, 38.447]], "species": ["Cu", "Cu", "Sb", "Cu", "Cu", "Cu", "Cu", "Sb", "Sb", "Sb", "Sb", "Sb", "Cu", "Cu", "Cu", "Cu", "Cu", "O", "O", "O", "O", "Ga", "Ga", "Ga", "Ga", "O", "O", "O", "O", "Ga", "Ga", "Ga", "Ga", "O", "O", "O", "O", "O", "O", "O", "O", "Ga", "Ga", "Ga", "Ga", "O", "O", "O", "O", "Ga", "Ga", "Ga", "Ga", "O", "O", "O", "O", "O", "O", "O", "O", "Ga", "Ga", "Ga", "Ga", "O", "O", "O", "O", "Ga", "Ga", "Ga", "Ga", "O", "O", "O", "O", "O", "O", "O", "O", "Ga", "Ga", "Ga", "Ga", "O", "O", "O", "O", "Ga", "Ga", "Ga", "Ga", "O", "O", "O", "O", "O", "O", "O", "O", "Ga", "Ga", "Ga", "Ga", "O", "O", "O", "O", "Ga", "Ga", "Ga", "Ga", "O", "O", "O", "O", "O", "O", "O", "O", "Ga", "Ga", "Ga", "Ga", "O", "O", "O", "O", "Ga", "Ga", "Ga", "Ga", "O", "O", "O", "O", "O", "O", "O", "O", "Ga", "Ga", "Ga", "Ga", "O", "O", "O", "O", "Ga", "Ga", "Ga", "Ga", "O", "O", "O", "O", "O", "O", "O", "O", "Ga", "Ga", "Ga", "Ga", "O", "O", "O", "O", "Ga", "Ga", "Ga", "Ga", "O", "O", "O", "O", "Sb", "Sb", "Sb", "Cu", "Cu", "Cu", "Sb", "Sb", "Cu", "Sb", "Cu", "Cu", "Cu", "Sb", "Sb", "Sb", "Cu", "Cu", "Cu", "Cu", "Cu", "Cu", "Sb", "Sb", "Sb", "Cu", "Cu", "Cu", "Cu", "Cu", "Cu", "Sb", "Sb", "Sb", "Cu", "Cu", "Cu", "Cu", "Cu", "Cu", "Sb", "Sb", "Sb", "Cu", "Cu", "Cu", "Cu", "Cu", "Cu"], "cartesian_positions_angstrom": [[-2.463, 5.596, -14.615], [-4.249, 10.008, -14.526], [-0.44, 7.391, -14.529], [-0.58, 3.92, -14.472], [1.509, 5.63, -14.499], [-6.656, 5.439, -14.38], [-4.636, 3.879, -14.285], [-0.959, 1.261, -14.342], [-4.575, 7.272, -14.355], [1.385, 3.661, -12.732], [-2.471, 9.513, -12.69], [-2.6, 3.975, -12.557], [-0.387, 5.688, -12.555], [-6.518, 7.104, -12.514], [3.372, 5.508, -12.504], [-2.898, 6.685, -12.468], [-5.07, 4.985, -12.028], [-6.021, 6.287, -10.758], [-0.036, 6.144, -10.72], [3.071, 6.151, -10.712], [-3.026, 6.37, -10.621], [0.005, 9.529, -10.154], [-1.584, 3.326, -10.092], [1.493, 3.371, -10.097], [-3.005, 9.45, -10.077], [-0.043, 2.349, -9.987], [1.465, 8.427, -9.885], [-4.571, 8.527, -9.87], [-1.459, 8.484, -9.811], [1.511, 6.504, -9.655], [-0.014, 0.408, -9.56], [-1.476, 6.558, -9.52], [-4.542, 6.616, -9.48], [-3.001, 10.807, -8.826], [-1.548, 4.659, -8.82], [1.509, 4.682, -8.815], [-4.552, 4.706, -8.818], [-6.083, 6.768, -8.149], [3.051, 6.737, -8.141], [-0.011, 6.716, -8.118], [-3.042, 6.753, -8.078], [-1.513, 10.982, -7.405], [3.039, 4.875, -7.401], [-3.044, 4.858, -7.398], [-0.004, 4.86, -7.398], [-0.004, 2.935, -7.154], [-3.042, 2.933, -7.124], [-4.555, 9.082, -7.116], [-1.515, 9.074, -7.092], [-0.001, 8.06, -6.813], [-1.522, 1.935, -6.813], [-6.077, 8.084, -6.804], [-3.037, 8.086, -6.779], [-3.034, 11.356, -6.264], [-4.564, 5.23, -6.259], [1.519, 5.22, -6.26], [-1.521, 5.21, -6.26], [0.0, 7.608, -5.034], [-1.517, 1.487, -5.037], [-3.041, 7.608, -5.02], [-6.077, 7.618, -5.037], [-3.038, 10.878, -4.484], [-4.557, 4.751, -4.484], [1.519, 4.751, -4.484], [-1.519, 4.751, -4.484], [0.0, 3.757, -4.196], [-4.557, 9.885, -4.196], [-3.038, 3.757, -4.196], [-1.519, 9.885, -4.196], [0.0, 1.848, -3.866], [-4.557, 7.976, -3.866], [1.519, 7.976, -3.866], [-1.519, 7.976, -3.866], [-3.038, 12.213, -3.178], [-4.557, 6.085, -3.178], [1.519, 6.085, -3.178], [-1.519, 6.085, -3.178], [0.0, 8.141, -2.462], [-1.519, 2.013, -2.462], [-3.038, 8.141, -2.462], [-6.076, 8.141, -2.462], [0.0, 6.251, -1.775], [3.038, 6.251, -1.775], [-3.038, 6.251, -1.775], [-6.076, 6.251, -1.775], [0.0, 4.341, -1.445], [3.038, 4.341, -1.445], [-3.038, 4.341, -1.445], [-1.519, 10.469, -1.445], [0.0, 9.476, -1.156], [-1.519, 3.348, -1.156], [-3.038, 9.476, -1.156], [1.519, 3.348, -1.156], [0.0, 0.476, -0.616], [-4.557, 6.604, -0.616], [1.519, 6.604, -0.616], [-1.519, 6.604, -0.616], [0.0, 9.008, 0.616], [-1.519, 2.88, 0.616], [-3.038, 9.008, 0.616], [1.519, 2.88, 0.616], [0.0, 0.008, 1.156], [-4.557, 6.136, 1.156], [1.519, 6.136, 1.156], [-1.519, 6.136, 1.156], [0.0, 5.143, 1.445], [3.038, 5.143, 1.445], [-3.038, 5.143, 1.445], [-6.076, 5.143, 1.445], [0.0, 3.233, 1.775], [-4.557, 9.361, 1.775], [-3.038, 3.233, 1.775], [-1.519, 9.361, 1.775], [0.0, 1.343, 2.462], [-4.557, 7.471, 2.462], [1.519, 7.471, 2.462], [-1.519, 7.471, 2.462], [0.0, 9.527, 3.178], [-1.519, 3.399, 3.178], [-3.038, 9.527, 3.178], [1.519, 3.399, 3.178], [0.0, 7.636, 3.866], [-1.519, 1.509, 3.866], [-3.038, 7.636, 3.866], [-6.076, 7.636, 3.866], [0.0, 5.727, 4.196], [3.038, 5.727, 4.196], [-3.038, 5.727, 4.196], [-6.076, 5.727, 4.196], [-4.557, 4.734, 4.484], [-1.519, 4.734, 4.484], [-3.038, 10.861, 4.484], [1.519, 4.734, 4.484], [0.0, 1.88, 5.037], [-4.557, 8.002, 5.039], [1.52, 8.008, 5.025], [-1.519, 8.001, 5.041], [-4.572, 4.28, 6.266], [-1.518, 4.281, 6.266], [-3.031, 10.392, 6.277], [1.526, 4.27, 6.274], [1.528, 7.531, 6.78], [-1.516, 7.535, 6.801], [-0.002, 1.42, 6.801], [-4.56, 7.545, 6.803], [3.045, 6.542, 7.109], [0.009, 6.559, 7.142], [-6.082, 6.568, 7.156], [-3.04, 6.568, 7.156], [-3.046, 4.65, 7.397], [0.002, 4.647, 7.406], [-1.52, 10.778, 7.423], [3.045, 4.627, 7.418], [-3.052, 2.751, 8.071], [0.009, 2.752, 8.13], [-1.521, 8.837, 8.162], [-4.547, 8.846, 8.157], [-4.572, 4.828, 8.801], [-1.522, 4.835, 8.796], [1.528, 4.802, 8.835], [-3.027, 10.926, 8.847], [-1.546, 2.944, 9.472], [0.029, 9.015, 9.48], [1.492, 2.924, 9.534], [-3.017, 9.021, 9.541], [3.044, 7.189, 9.813], [0.026, 7.113, 9.982], [-6.11, 7.157, 10.007], [-3.034, 7.097, 10.086], [-4.585, 6.11, 10.159], [1.569, 6.141, 10.152], [4.518, 6.146, 10.155], [-1.498, 6.09, 10.187], [-3.047, 3.277, 10.605], [-4.552, 9.331, 10.691], [-1.465, 9.374, 10.705], [-0.059, 3.291, 10.708], [3.035, 4.737, 12.021], [-5.396, 4.522, 12.169], [-0.709, 4.525, 12.207], [-3.066, 3.307, 12.524], [1.092, 4.708, 14.013], [-2.589, 10.904, 14.031], [-2.603, 7.479, 13.921], [0.912, 1.385, 14.003], [-4.577, 9.211, 14.094], [1.413, 7.373, 14.168], [-1.16, 3.069, 14.242], [-0.494, 9.196, 14.22], [-3.009, 4.911, 14.404], [-0.975, 4.887, 16.205], [3.072, 4.916, 16.046], [-5.083, 4.891, 16.16], [-3.086, 3.023, 16.181], [1.016, 3.074, 16.034], [-2.588, 9.175, 15.984], [-0.646, 7.491, 15.994], [-1.037, 1.383, 16.027], [-4.611, 7.457, 15.853], [-2.627, 7.363, 17.992], [1.419, 7.332, 18.109], [0.91, 1.235, 18.018], [-3.018, 4.708, 18.098], [1.042, 4.676, 18.057], [-2.511, 10.8, 18.032], [-1.07, 3.008, 18.115], [-4.605, 9.12, 17.943], [-0.542, 9.125, 18.069], [-1.005, 4.826, 20.124], [3.075, 4.834, 19.964], [-5.048, 4.842, 20.047], [-3.076, 3.055, 20.09], [0.971, 3.042, 20.022], [-2.564, 9.159, 20.003], [-0.611, 7.48, 20.033], [-1.114, 1.359, 20.062], [-4.664, 7.49, 19.962], [-2.626, 7.313, 21.943], [1.399, 7.33, 22.012], [0.932, 1.194, 21.96], [-3.069, 4.655, 22.148], [1.082, 4.716, 21.996], [-2.513, 10.824, 22.01], [-1.063, 2.96, 22.098], [-4.57, 9.136, 21.946], [-0.551, 9.17, 22.03]]}, "structure_relaxed_in_r2scan": {"lattice_angstrom": [[4.557, 6.128, 0.0], [-7.596, 6.128, 0.0], [3.543, -2.456, 38.428]], "species": ["Cu", "Cu", "Sb", "Cu", "Cu", "Cu", "Cu", "Sb", "Sb", "Sb", "Sb", "Sb", "Cu", "Cu", "Cu", "Cu", "Cu", "O", "O", "O", "O", "Ga", "Ga", "Ga", "Ga", "O", "O", "O", "O", "Ga", "Ga", "Ga", "Ga", "O", "O", "O", "O", "O", "O", "O", "O", "Ga", "Ga", "Ga", "Ga", "O", "O", "O", "O", "Ga", "Ga", "Ga", "Ga", "O", "O", "O", "O", "O", "O", "O", "O", "Ga", "Ga", "Ga", "Ga", "O", "O", "O", "O", "Ga", "Ga", "Ga", "Ga", "O", "O", "O", "O", "O", "O", "O", "O", "Ga", "Ga", "Ga", "Ga", "O", "O", "O", "O", "Ga", "Ga", "Ga", "Ga", "O", "O", "O", "O", "O", "O", "O", "O", "Ga", "Ga", "Ga", "Ga", "O", "O", "O", "O", "Ga", "Ga", "Ga", "Ga", "O", "O", "O", "O", "O", "O", "O", "O", "Ga", "Ga", "Ga", "Ga", "O", "O", "O", "O", "Ga", "Ga", "Ga", "Ga", "O", "O", "O", "O", "O", "O", "O", "O", "Ga", "Ga", "Ga", "Ga", "O", "O", "O", "O", "Ga", "Ga", "Ga", "Ga", "O", "O", "O", "O", "O", "O", "O", "O", "Ga", "Ga", "Ga", "Ga", "O", "O", "O", "O", "Ga", "Ga", "Ga", "Ga", "O", "O", "O", "O", "Sb", "Sb", "Sb", "Cu", "Cu", "Cu", "Sb", "Sb", "Cu", "Sb", "Cu", "Cu", "Cu", "Sb", "Sb", "Sb", "Cu", "Cu", "Cu", "Cu", "Cu", "Cu", "Sb", "Sb", "Sb", "Cu", "Cu", "Cu", "Cu", "Cu", "Cu", "Sb", "Sb", "Sb", "Cu", "Cu", "Cu", "Cu", "Cu", "Cu", "Sb", "Sb", "Sb", "Cu", "Cu", "Cu", "Cu", "Cu", "Cu"], "cartesian_positions_angstrom": [[-2.517, 5.538, -14.622], [-4.297, 9.979, -14.516], [-0.491, 7.334, -14.486], [-0.612, 3.871, -14.466], [1.464, 5.593, -14.485], [-6.696, 5.431, -14.376], [-4.718, 3.823, -14.335], [-0.979, 1.219, -14.377], [-4.571, 7.26, -14.396], [1.344, 3.64, -12.701], [-2.504, 9.507, -12.695], [-2.676, 3.92, -12.555], [-0.419, 5.614, -12.518], [-6.45, 7.104, -12.527], [3.341, 5.514, -12.526], [-2.868, 6.641, -12.47], [-5.105, 4.987, -12.049], [-6.008, 6.3, -10.743], [-0.035, 6.16, -10.705], [3.085, 6.151, -10.711], [-3.011, 6.395, -10.603], [0.029, 9.543, -10.151], [-1.576, 3.341, -10.102], [1.503, 3.377, -10.096], [-2.996, 9.47, -10.09], [-0.038, 2.355, -9.946], [1.481, 8.425, -9.856], [-4.557, 8.543, -9.831], [-1.444, 8.508, -9.807], [1.524, 6.508, -9.668], [-0.001, 0.42, -9.57], [-1.47, 6.582, -9.516], [-4.528, 6.631, -9.486], [-2.994, 10.818, -8.811], [-1.539, 4.667, -8.802], [1.515, 4.69, -8.798], [-4.538, 4.718, -8.798], [-6.073, 6.777, -8.13], [3.06, 6.744, -8.128], [-0.015, 6.729, -8.1], [-3.036, 6.768, -8.058], [-1.507, 11.004, -7.414], [3.043, 4.893, -7.411], [-3.037, 4.876, -7.404], [-0.001, 4.876, -7.407], [0.001, 2.953, -7.114], [-3.038, 2.951, -7.09], [-4.553, 9.103, -7.077], [-1.51, 9.095, -7.064], [0.002, 8.075, -6.816], [-1.519, 1.947, -6.82], [-6.072, 8.097, -6.806], [-3.032, 8.107, -6.781], [-3.03, 11.361, -6.252], [-4.559, 5.234, -6.245], [1.521, 5.229, -6.248], [-1.518, 5.216, -6.246], [0.0, 7.626, -5.024], [-1.516, 1.503, -5.028], [-3.039, 7.626, -5.01], [-6.076, 7.631, -5.026], [-3.038, 10.878, -4.484], [-4.557, 4.751, -4.484], [1.519, 4.751, -4.484], [-1.519, 4.751, -4.484], [0.0, 3.757, -4.196], [-4.557, 9.885, -4.196], [-3.038, 3.757, -4.196], [-1.519, 9.885, -4.196], [0.0, 1.848, -3.866], [-4.557, 7.976, -3.866], [1.519, 7.976, -3.866], [-1.519, 7.976, -3.866], [-3.038, 12.213, -3.178], [-4.557, 6.085, -3.178], [1.519, 6.085, -3.178], [-1.519, 6.085, -3.178], [0.0, 8.141, -2.462], [-1.519, 2.013, -2.462], [-3.038, 8.141, -2.462], [-6.076, 8.141, -2.462], [0.0, 6.251, -1.775], [3.038, 6.251, -1.775], [-3.038, 6.251, -1.775], [-6.076, 6.251, -1.775], [0.0, 4.341, -1.445], [3.038, 4.341, -1.445], [-3.038, 4.341, -1.445], [-1.519, 10.469, -1.445], [0.0, 9.476, -1.156], [-1.519, 3.348, -1.156], [-3.038, 9.476, -1.156], [1.519, 3.348, -1.156], [0.0, 0.476, -0.616], [-4.557, 6.604, -0.616], [1.519, 6.604, -0.616], [-1.519, 6.604, -0.616], [0.0, 9.008, 0.616], [-1.519, 2.88, 0.616], [-3.038, 9.008, 0.616], [1.519, 2.88, 0.616], [0.0, 0.008, 1.156], [-4.557, 6.136, 1.156], [1.519, 6.136, 1.156], [-1.519, 6.136, 1.156], [0.0, 5.143, 1.445], [3.038, 5.143, 1.445], [-3.038, 5.143, 1.445], [-6.076, 5.143, 1.445], [0.0, 3.233, 1.775], [-4.557, 9.361, 1.775], [-3.038, 3.233, 1.775], [-1.519, 9.361, 1.775], [0.0, 1.343, 2.462], [-4.557, 7.471, 2.462], [1.519, 7.471, 2.462], [-1.519, 7.471, 2.462], [0.0, 9.527, 3.178], [-1.519, 3.399, 3.178], [-3.038, 9.527, 3.178], [1.519, 3.399, 3.178], [0.0, 7.636, 3.866], [-1.519, 1.509, 3.866], [-3.038, 7.636, 3.866], [-6.076, 7.636, 3.866], [0.0, 5.727, 4.196], [3.038, 5.727, 4.196], [-3.038, 5.727, 4.196], [-6.076, 5.727, 4.196], [-4.557, 4.734, 4.484], [-1.519, 4.734, 4.484], [-3.038, 10.861, 4.484], [1.519, 4.734, 4.484], [0.0, 1.862, 5.028], [-4.557, 7.985, 5.03], [1.52, 7.989, 5.015], [-1.518, 7.983, 5.029], [-4.568, 4.271, 6.253], [-1.515, 4.272, 6.252], [-3.029, 10.383, 6.263], [1.529, 4.26, 6.259], [1.53, 7.508, 6.778], [-1.515, 7.512, 6.799], [-0.001, 1.4, 6.803], [-4.56, 7.525, 6.804], [3.047, 6.518, 7.078], [0.009, 6.533, 7.1], [-6.08, 6.544, 7.116], [-3.039, 6.544, 7.12], [-3.042, 4.629, 7.407], [0.005, 4.625, 7.415], [-1.516, 10.755, 7.431], [3.05, 4.606, 7.428], [-3.047, 2.731, 8.049], [0.014, 2.734, 8.114], [-1.518, 8.817, 8.141], [-4.538, 8.828, 8.143], [-4.567, 4.811, 8.782], [-1.516, 4.815, 8.778], [1.536, 4.783, 8.812], [-3.019, 10.904, 8.823], [-1.539, 2.915, 9.475], [0.04, 8.981, 9.471], [1.495, 2.904, 9.534], [-3.011, 8.988, 9.534], [3.059, 7.167, 9.793], [0.04, 7.084, 9.937], [-6.099, 7.142, 9.957], [-3.026, 7.068, 10.053], [-4.584, 6.081, 10.178], [1.585, 6.113, 10.165], [4.534, 6.118, 10.17], [-1.482, 6.062, 10.2], [-3.042, 3.239, 10.581], [-4.544, 9.312, 10.683], [-1.458, 9.328, 10.681], [-0.052, 3.276, 10.694], [3.047, 4.712, 12.009], [-5.433, 4.483, 12.156], [-0.686, 4.512, 12.216], [-3.07, 3.322, 12.5], [1.059, 4.754, 14.105], [-2.503, 10.956, 14.153], [-2.624, 7.466, 14.024], [0.891, 1.38, 14.04], [-4.57, 9.241, 14.16], [1.394, 7.392, 14.186], [-1.177, 3.048, 14.248], [-0.486, 9.207, 14.243], [-3.0, 4.882, 14.414], [-0.957, 4.921, 16.183], [3.052, 4.939, 16.094], [-5.056, 4.936, 16.161], [-3.086, 3.036, 16.182], [0.988, 3.076, 16.048], [-2.579, 9.21, 16.03], [-0.626, 7.524, 16.054], [-1.064, 1.407, 16.077], [-4.63, 7.521, 15.958], [-2.634, 7.382, 18.022], [1.4, 7.354, 18.108], [0.895, 1.261, 18.025], [-3.042, 4.722, 18.076], [1.031, 4.682, 18.059], [-2.513, 10.83, 18.043], [-1.088, 3.052, 18.101], [-4.595, 9.176, 18.015], [-0.559, 9.178, 18.068], [-1.013, 4.862, 20.084], [3.052, 4.883, 20.005], [-5.06, 4.874, 20.056], [-3.088, 3.069, 20.064], [0.959, 3.06, 20.023], [-2.595, 9.189, 20.019], [-0.638, 7.533, 20.03], [-1.118, 1.408, 20.048], [-4.68, 7.535, 19.998], [-2.66, 7.33, 21.956], [1.385, 7.361, 21.992], [0.872, 1.218, 21.96], [-3.108, 4.671, 22.095], [1.058, 4.741, 21.977], [-2.534, 10.848, 22.019], [-1.106, 3.019, 22.063], [-4.598, 9.17, 21.965], [-0.583, 9.185, 22.015]]}}, {"contact_face": "(100)", "contact_strains_percent": [2.0, 0.5], "area_angstrom2": 74.5, "formula": "Cu40Ga64O96Sb21", "electron_barrier_eV": 0.89, "hole_barrier_eV": 3.29, "interface_energy_J_per_m2": 1.53, "k_mesh": [4, 2, 1], "largest_force_eV_per_angstrom": 0.076, "relaxation_settled": true, "thickest_mixed_layer_angstrom": 0.0, "contact_atoms": 61, "contact_atoms_over_3.6_angstrom_from_the_semiconductors": 45, "structure_from_the_learned_potential": {"lattice_angstrom": [[-6.077, 0.0, 0.0], [0.0, -12.256, 0.0], [-0.0, -4.976, 36.661]], "species": ["Cu", "Sb", "Cu", "Sb", "Cu", "Cu", "Cu", "Sb", "Cu", "Sb", "Cu", "Sb", "Cu", "Cu", "Sb", "Cu", "Cu", "O", "O", "O", "O", "Ga", "Ga", "Ga", "Ga", "O", "O", "O", "O", "Ga", "Ga", "Ga", "Ga", "O", "O", "O", "O", "O", "O", "O", "O", "Ga", "Ga", "Ga", "Ga", "O", "O", "O", "O", "Ga", "Ga", "Ga", "Ga", "O", "O", "O", "O", "O", "O", "O", "O", "Ga", "Ga", "Ga", "Ga", "O", "O", "O", "O", "Ga", "Ga", "Ga", "Ga", "O", "O", "O", "O", "O", "O", "O", "O", "Ga", "Ga", "Ga", "Ga", "O", "O", "O", "O", "Ga", "Ga", "Ga", "Ga", "O", "O", "O", "O", "O", "O", "O", "O", "Ga", "Ga", "Ga", "Ga", "O", "O", "O", "O", "Ga", "Ga", "Ga", "Ga", "O", "O", "O", "O", "O", "O", "O", "O", "Ga", "Ga", "Ga", "Ga", "O", "O", "O", "O", "Ga", "Ga", "Ga", "Ga", "O", "O", "O", "O", "O", "O", "O", "O", "Ga", "Ga", "Ga", "Ga", "O", "O", "O", "O", "Ga", "Ga", "Ga", "Ga", "O", "O", "O", "O", "O", "O", "O", "O", "Ga", "Ga", "Ga", "Ga", "O", "O", "O", "O", "Ga", "Ga", "Ga", "Ga", "O", "O", "O", "O", "Cu", "Cu", "Sb", "Sb", "Cu", "Cu", "Cu", "Sb", "Cu", "Sb", "Cu", "Cu", "Cu", "Sb", "Sb", "Cu", "Cu", "Sb", "Sb", "Sb", "Cu", "Cu", "Cu", "Cu", "Cu", "Cu", "Sb", "Sb", "Sb", "Cu", "Cu", "Cu", "Cu", "Cu", "Cu", "Sb", "Sb", "Sb", "Cu", "Cu", "Cu", "Cu", "Cu", "Cu"], "cartesian_positions_angstrom": [[-5.111, -9.075, -14.649], [-1.508, -0.973, -14.458], [-3.21, -3.075, -14.486], [-1.53, -5.117, -14.357], [-3.3, -11.155, -14.377], [-3.443, -7.065, -14.296], [-4.835, -0.94, -14.319], [-1.617, -9.102, -14.189], [-4.982, -4.97, -14.205], [-5.163, -11.239, -12.554], [-3.738, -9.091, -12.538], [-4.766, -2.729, -12.456], [-1.689, -11.105, -12.454], [-3.293, -5.006, -12.454], [-5.573, -7.05, -12.306], [-2.691, -1.23, -12.074], [-2.112, -7.327, -12.123], [-1.719, -12.193, -10.782], [-2.896, -5.948, -10.747], [-4.701, -12.068, -10.723], [-5.889, -5.863, -10.659], [-1.629, -8.825, -10.256], [-2.987, -2.729, -10.16], [-4.64, -8.89, -10.187], [-5.952, -2.838, -10.062], [-0.125, -9.893, -9.964], [-1.453, -3.74, -9.956], [-3.108, -9.894, -9.836], [-4.426, -3.778, -9.615], [-0.123, -11.803, -9.511], [-3.133, -11.789, -9.502], [-1.424, -5.658, -9.511], [-4.419, -5.684, -9.449], [-0.027, -1.432, -8.863], [-1.489, -7.554, -8.859], [-4.533, -7.572, -8.849], [-3.071, -1.416, -8.814], [-1.542, -11.637, -8.137], [-4.602, -11.634, -8.127], [-6.063, -5.502, -8.099], [-2.979, -5.525, -8.092], [-6.059, -7.409, -7.42], [-4.576, -1.266, -7.397], [-1.549, -1.274, -7.405], [-3.008, -7.424, -7.407], [-6.063, -9.325, -7.158], [-1.533, -3.188, -7.147], [-3.025, -9.326, -7.119], [-4.577, -3.162, -7.034], [-1.503, -10.302, -6.803], [-4.549, -10.304, -6.798], [-3.055, -4.17, -6.793], [-0.016, -4.177, -6.778], [-4.54, -7.054, -6.275], [-3.051, -0.89, -6.261], [-1.498, -7.064, -6.27], [-0.026, -0.905, -6.272], [-4.558, -10.775, -5.035], [-3.037, -4.649, -5.031], [-1.515, -10.773, -5.039], [-0.007, -4.657, -5.023], [-4.557, -7.505, -4.484], [-3.038, -1.377, -4.484], [-1.519, -7.505, -4.484], [0.0, -1.377, -4.484], [-4.557, -2.371, -4.196], [-3.038, -8.498, -4.196], [-1.519, -2.371, -4.196], [0.0, -8.498, -4.196], [-4.557, -4.28, -3.866], [-3.038, -10.408, -3.866], [-1.519, -4.28, -3.866], [0.0, -10.408, -3.866], [-4.557, -6.171, -3.178], [-3.038, -0.043, -3.178], [-1.519, -6.171, -3.178], [0.0, -0.043, -3.178], [-4.557, -10.242, -2.462], [-3.038, -4.115, -2.462], [-1.519, -10.242, -2.462], [0.0, -4.115, -2.462], [-4.557, -12.133, -1.775], [-3.038, -6.005, -1.775], [-1.519, -12.133, -1.775], [0.0, -6.005, -1.775], [-4.557, -1.787, -1.445], [-3.038, -7.915, -1.445], [-1.519, -1.787, -1.445], [0.0, -7.915, -1.445], [-4.557, -8.908, -1.156], [-3.038, -2.78, -1.156], [-1.519, -8.908, -1.156], [0.0, -2.78, -1.156], [-4.557, -5.652, -0.616], [-3.038, -11.78, -0.616], [-1.519, -5.652, -0.616], [0.0, -11.78, -0.616], [-4.557, -9.376, 0.616], [-3.038, -3.248, 0.616], [-1.519, -9.376, 0.616], [0.0, -3.248, 0.616], [-4.557, -6.119, 1.156], [-3.038, -12.247, 1.156], [-1.519, -6.119, 1.156], [0.0, -12.247, 1.156], [-4.557, -0.985, 1.445], [-3.038, -7.113, 1.445], [-1.519, -0.985, 1.445], [0.0, -7.113, 1.445], [-4.557, -2.894, 1.775], [-3.038, -9.022, 1.775], [-1.519, -2.894, 1.775], [0.0, -9.022, 1.775], [-4.557, -4.785, 2.462], [-3.038, -10.913, 2.462], [-1.519, -4.785, 2.462], [0.0, -10.913, 2.462], [-4.557, -8.857, 3.178], [-3.038, -2.729, 3.178], [-1.519, -8.857, 3.178], [0.0, -2.729, 3.178], [-4.557, -10.747, 3.866], [-3.038, -4.619, 3.866], [-1.519, -10.747, 3.866], [0.0, -4.619, 3.866], [-4.557, -0.401, 4.196], [-3.038, -6.529, 4.196], [-1.519, -0.401, 4.196], [0.0, -6.529, 4.196], [-4.557, -7.522, 4.484], [-3.038, -1.394, 4.484], [-1.519, -7.522, 4.484], [0.0, -1.394, 4.484], [-4.557, -4.251, 5.035], [-3.036, -10.377, 5.031], [-1.514, -4.253, 5.038], [-0.007, -10.37, 5.024], [-4.54, -7.971, 6.275], [-3.049, -1.88, 6.262], [-1.498, -7.962, 6.269], [-0.025, -1.865, 6.273], [-0.013, -10.851, 6.779], [-3.052, -10.857, 6.793], [-4.547, -4.723, 6.798], [-1.501, -4.726, 6.802], [-4.574, -11.865, 7.03], [-3.024, -5.7, 7.118], [-6.061, -5.702, 7.157], [-1.531, -11.84, 7.144], [-4.574, -1.505, 7.398], [-1.547, -1.497, 7.407], [-3.008, -7.603, 7.406], [-6.059, -7.618, 7.419], [-2.978, -9.502, 8.091], [-6.063, -9.524, 8.097], [-4.602, -3.393, 8.128], [-1.542, -3.392, 8.137], [-3.07, -1.354, 8.816], [-4.533, -7.455, 8.846], [-1.491, -7.472, 8.858], [-0.026, -1.339, 8.865], [-4.419, -9.344, 9.447], [-3.131, -3.239, 9.501], [-0.121, -3.225, 9.512], [-1.423, -9.368, 9.513], [-4.429, -11.249, 9.61], [-3.108, -5.135, 9.836], [-1.452, -11.285, 9.955], [-0.12, -5.135, 9.968], [-5.954, -12.19, 10.068], [-2.989, -0.035, 10.156], [-4.638, -6.142, 10.184], [-1.627, -6.201, 10.254], [-5.887, -9.159, 10.658], [-4.698, -2.957, 10.722], [-2.897, -9.079, 10.745], [-1.715, -2.839, 10.781], [-2.673, -1.535, 12.063], [-2.105, -7.691, 12.124], [-5.569, -7.968, 12.304], [-4.749, -0.045, 12.453], [-1.687, -3.932, 12.452], [-3.305, -10.007, 12.456], [-3.735, -5.93, 12.537], [-5.16, -3.778, 12.553], [-4.978, -10.051, 14.216], [-1.615, -5.92, 14.198], [-4.838, -1.828, 14.325], [-3.434, -7.96, 14.296], [-3.303, -3.874, 14.376], [-1.533, -9.913, 14.36], [-1.514, -1.801, 14.457], [-3.214, -11.957, 14.503], [-5.108, -5.954, 14.644], [-5.121, -3.83, 16.355], [-5.142, -8.017, 16.337], [-5.12, -12.048, 16.393], [-3.27, -5.895, 16.309], [-3.36, -10.017, 16.32], [-3.327, -1.798, 16.418], [-1.687, -3.792, 16.339], [-1.715, -8.017, 16.281], [-1.658, -12.03, 16.399], [-1.504, -5.926, 18.244], [-1.535, -10.001, 18.334], [-1.502, -1.824, 18.42], [-4.931, -5.941, 18.268], [-4.944, -10.002, 18.334], [-4.928, -1.809, 18.398], [-3.296, -3.876, 18.33], [-3.298, -7.956, 18.281], [-3.296, -12.051, 18.385], [-5.119, -3.914, 20.304], [-5.118, -7.954, 20.272], [-5.144, -11.984, 20.321], [-3.327, -5.954, 20.247], [-3.361, -9.992, 20.352], [-3.266, -1.858, 20.358], [-1.686, -3.962, 20.323], [-1.659, -7.978, 20.27], [-1.715, -11.997, 20.388]]}, "structure_relaxed_in_r2scan": {"lattice_angstrom": [[-6.077, 0.0, 0.0], [0.0, -12.256, 0.0], [0.008, -4.997, 36.668]], "species": ["Cu", "Sb", "Cu", "Sb", "Cu", "Cu", "Cu", "Sb", "Cu", "Sb", "Cu", "Sb", "Cu", "Cu", "Sb", "Cu", "Cu", "O", "O", "O", "O", "Ga", "Ga", "Ga", "Ga", "O", "O", "O", "O", "Ga", "Ga", "Ga", "Ga", "O", "O", "O", "O", "O", "O", "O", "O", "Ga", "Ga", "Ga", "Ga", "O", "O", "O", "O", "Ga", "Ga", "Ga", "Ga", "O", "O", "O", "O", "O", "O", "O", "O", "Ga", "Ga", "Ga", "Ga", "O", "O", "O", "O", "Ga", "Ga", "Ga", "Ga", "O", "O", "O", "O", "O", "O", "O", "O", "Ga", "Ga", "Ga", "Ga", "O", "O", "O", "O", "Ga", "Ga", "Ga", "Ga", "O", "O", "O", "O", "O", "O", "O", "O", "Ga", "Ga", "Ga", "Ga", "O", "O", "O", "O", "Ga", "Ga", "Ga", "Ga", "O", "O", "O", "O", "O", "O", "O", "O", "Ga", "Ga", "Ga", "Ga", "O", "O", "O", "O", "Ga", "Ga", "Ga", "Ga", "O", "O", "O", "O", "O", "O", "O", "O", "Ga", "Ga", "Ga", "Ga", "O", "O", "O", "O", "Ga", "Ga", "Ga", "Ga", "O", "O", "O", "O", "O", "O", "O", "O", "Ga", "Ga", "Ga", "Ga", "O", "O", "O", "O", "Ga", "Ga", "Ga", "Ga", "O", "O", "O", "O", "Cu", "Cu", "Sb", "Sb", "Cu", "Cu", "Cu", "Sb", "Cu", "Sb", "Cu", "Cu", "Cu", "Sb", "Sb", "Cu", "Cu", "Sb", "Sb", "Sb", "Cu", "Cu", "Cu", "Cu", "Cu", "Cu", "Sb", "Sb", "Sb", "Cu", "Cu", "Cu", "Cu", "Cu", "Cu", "Sb", "Sb", "Sb", "Cu", "Cu", "Cu", "Cu", "Cu", "Cu"], "cartesian_positions_angstrom": [[-5.086, -9.054, -14.617], [-1.528, -0.941, -14.433], [-3.216, -3.049, -14.555], [-1.561, -5.091, -14.362], [-3.305, -11.119, -14.4], [-3.418, -7.055, -14.311], [-4.848, -0.931, -14.364], [-1.617, -9.089, -14.18], [-4.994, -4.955, -14.362], [-5.128, -11.27, -12.568], [-3.741, -9.053, -12.509], [-4.691, -2.699, -12.464], [-1.69, -11.128, -12.471], [-3.415, -5.13, -12.516], [-5.539, -6.997, -12.396], [-2.562, -1.265, -12.021], [-2.104, -7.325, -12.116], [-1.694, -12.164, -10.743], [-2.905, -5.92, -10.737], [-4.694, -12.044, -10.703], [-5.892, -5.92, -10.652], [-1.624, -8.821, -10.266], [-2.987, -2.738, -10.139], [-4.618, -8.89, -10.18], [-5.955, -2.808, -10.108], [-0.111, -9.872, -9.931], [-1.442, -3.738, -9.933], [-3.097, -9.897, -9.808], [-4.441, -3.774, -9.627], [-0.126, -11.791, -9.513], [-3.13, -11.782, -9.491], [-1.419, -5.657, -9.527], [-4.417, -5.676, -9.465], [-0.023, -1.427, -8.851], [-1.495, -7.55, -8.836], [-4.526, -7.571, -8.832], [-3.07, -1.413, -8.793], [-1.538, -11.628, -8.116], [-4.603, -11.628, -8.108], [-6.061, -5.497, -8.094], [-2.986, -5.513, -8.084], [-6.061, -7.394, -7.43], [-4.577, -1.256, -7.404], [-1.546, -1.262, -7.41], [-3.005, -7.407, -7.416], [-6.062, -9.308, -7.122], [-1.535, -3.174, -7.118], [-3.026, -9.31, -7.087], [-4.576, -3.153, -7.023], [-1.503, -10.288, -6.802], [-4.548, -10.293, -6.797], [-3.056, -4.161, -6.796], [-0.015, -4.166, -6.79], [-4.541, -7.052, -6.266], [-3.051, -0.891, -6.25], [-1.498, -7.056, -6.258], [-0.024, -0.908, -6.262], [-4.558, -10.762, -5.026], [-3.038, -4.635, -5.025], [-1.515, -10.759, -5.03], [-0.006, -4.638, -5.021], [-4.557, -7.505, -4.484], [-3.038, -1.377, -4.484], [-1.519, -7.505, -4.484], [0.0, -1.377, -4.484], [-4.557, -2.371, -4.196], [-3.038, -8.498, -4.196], [-1.519, -2.371, -4.196], [0.0, -8.498, -4.196], [-4.557, -4.28, -3.866], [-3.038, -10.408, -3.866], [-1.519, -4.28, -3.866], [0.0, -10.408, -3.866], [-4.557, -6.171, -3.178], [-3.038, -0.043, -3.178], [-1.519, -6.171, -3.178], [0.0, -0.043, -3.178], [-4.557, -10.242, -2.462], [-3.038, -4.115, -2.462], [-1.519, -10.242, -2.462], [0.0, -4.115, -2.462], [-4.557, -12.133, -1.775], [-3.038, -6.005, -1.775], [-1.519, -12.133, -1.775], [0.0, -6.005, -1.775], [-4.557, -1.787, -1.445], [-3.038, -7.915, -1.445], [-1.519, -1.787, -1.445], [0.0, -7.915, -1.445], [-4.557, -8.908, -1.156], [-3.038, -2.78, -1.156], [-1.519, -8.908, -1.156], [0.0, -2.78, -1.156], [-4.557, -5.652, -0.616], [-3.038, -11.78, -0.616], [-1.519, -5.652, -0.616], [0.0, -11.78, -0.616], [-4.557, -9.376, 0.616], [-3.038, -3.248, 0.616], [-1.519, -9.376, 0.616], [0.0, -3.248, 0.616], [-4.557, -6.119, 1.156], [-3.038, -12.247, 1.156], [-1.519, -6.119, 1.156], [0.0, -12.247, 1.156], [-4.557, -0.985, 1.445], [-3.038, -7.113, 1.445], [-1.519, -0.985, 1.445], [0.0, -7.113, 1.445], [-4.557, -2.894, 1.775], [-3.038, -9.022, 1.775], [-1.519, -2.894, 1.775], [0.0, -9.022, 1.775], [-4.557, -4.785, 2.462], [-3.038, -10.913, 2.462], [-1.519, -4.785, 2.462], [0.0, -10.913, 2.462], [-4.557, -8.857, 3.178], [-3.038, -2.729, 3.178], [-1.519, -8.857, 3.178], [0.0, -2.729, 3.178], [-4.557, -10.747, 3.866], [-3.038, -4.619, 3.866], [-1.519, -10.747, 3.866], [0.0, -4.619, 3.866], [-4.557, -0.401, 4.196], [-3.038, -6.529, 4.196], [-1.519, -0.401, 4.196], [0.0, -6.529, 4.196], [-4.557, -7.522, 4.484], [-3.038, -1.394, 4.484], [-1.519, -7.522, 4.484], [0.0, -1.394, 4.484], [-4.558, -4.265, 5.026], [-3.037, -10.393, 5.025], [-1.514, -4.268, 5.03], [-0.006, -10.389, 5.021], [-4.54, -7.975, 6.266], [-3.05, -1.88, 6.25], [-1.498, -7.97, 6.258], [-0.023, -1.863, 6.262], [-0.015, -10.86, 6.79], [-3.055, -10.865, 6.796], [-4.547, -4.734, 6.798], [-1.502, -4.739, 6.802], [-4.575, -11.874, 7.023], [-3.025, -5.717, 7.087], [-6.061, -5.719, 7.122], [-1.534, -11.852, 7.118], [-4.576, -1.515, 7.404], [-1.545, -1.508, 7.41], [-3.004, -7.62, 7.416], [-6.06, -7.633, 7.43], [-2.985, -9.514, 8.084], [-6.06, -9.529, 8.094], [-4.601, -3.399, 8.108], [-1.537, -3.399, 8.116], [-3.068, -1.358, 8.792], [-4.525, -7.456, 8.832], [-1.494, -7.476, 8.837], [-0.021, -1.343, 8.851], [-4.415, -9.351, 9.465], [-3.128, -3.244, 9.49], [-0.124, -3.235, 9.512], [-1.417, -9.369, 9.528], [-4.439, -11.252, 9.626], [-3.095, -5.129, 9.808], [-1.44, -11.288, 9.933], [-0.109, -5.153, 9.932], [-5.953, -12.219, 10.108], [-2.984, -0.032, 10.138], [-4.616, -6.136, 10.18], [-1.621, -6.205, 10.266], [-5.89, -9.105, 10.652], [-4.691, -2.98, 10.702], [-2.902, -9.105, 10.737], [-1.691, -2.862, 10.742], [-2.558, -1.504, 12.019], [-2.099, -7.7, 12.117], [-5.534, -8.025, 12.394], [-4.686, -0.069, 12.463], [-1.685, -3.894, 12.47], [-3.412, -9.894, 12.518], [-3.735, -5.968, 12.508], [-5.123, -3.752, 12.568], [-4.99, -10.062, 14.366], [-1.611, -5.931, 14.18], [-4.844, -1.833, 14.364], [-3.413, -7.965, 14.311], [-3.298, -3.9, 14.399], [-1.555, -9.927, 14.361], [-1.523, -1.82, 14.431], [-3.213, -11.967, 14.554], [-5.079, -5.964, 14.616], [-5.15, -3.852, 16.339], [-5.146, -7.967, 16.363], [-5.139, -12.034, 16.402], [-3.277, -5.89, 16.313], [-3.332, -9.991, 16.335], [-3.31, -1.808, 16.405], [-1.727, -3.836, 16.353], [-1.74, -7.985, 16.315], [-1.683, -12.044, 16.46], [-1.508, -5.922, 18.254], [-1.505, -10.006, 18.334], [-1.508, -1.834, 18.413], [-4.905, -5.941, 18.297], [-4.91, -10.006, 18.334], [-4.905, -1.816, 18.371], [-3.338, -3.878, 18.333], [-3.323, -7.964, 18.3], [-3.323, -12.047, 18.368], [-5.149, -3.905, 20.328], [-5.137, -7.98, 20.267], [-5.144, -12.046, 20.306], [-3.309, -5.949, 20.262], [-3.332, -10.021, 20.333], [-3.276, -1.866, 20.355], [-1.726, -3.92, 20.314], [-1.682, -7.968, 20.205], [-1.739, -12.027, 20.352]]}}], "notes_on_the_results": {"notes": ["the valence edge is the highest level on the k-mesh, without spin–orbit coupling, so the gap and the hole barrier may be a little over this method's converged values"]}, "run_times": ["structure search with the learned potential PET-MAD, 2 runs (221 to 226 atoms): 1,004 to 1,207 s each on 16 vCPUs (AMD EPYC).", "r²SCAN relaxation, 2 runs (221 to 226 atoms): 862 to 971 s each on 16 vCPUs (Intel Xeon).", "r²SCAN single point (226 atoms): 864 s on 60 vCPUs (Intel Xeon).", "r²SCAN single point (221 atoms): 296 s on 16 vCPUs (AMD EPYC)."]}